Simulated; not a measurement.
{"title": "H₂O(g) + C₂H₅* → OH* + C₂H₆(g), at a surface Ga atom on otherwise H-covered GaN(0001)", "sort": "exchange with a surface group", "process": "epitaxy on GaN from the vapour, or its doping, pretreatment or contamination", "equation": "H₂O(g) + C₂H₅* → OH* + C₂H₆(g)", "surface": "H-covered GaN(0001): the face that ends in Ga. Three top atoms in four bear H, except at the reacting site. The site is two neighbouring top atoms (Ga and Ga), of which the first bears C₂H₅ and the second H. The step takes place at the first of those two atoms. In the equation, * marks a group on the surface.", "molecules": ["water"], "series": [{"series": "exchange with a surface group, as the reaction changes (crystal: GaN; face: (0001); cover of the other sites: H; other atom's group: H; at a surface Ga atom, with one top atom in four uncovered)", "what_changes": "the reaction", "here": "H₂O(g) + C₂H₅* → OH* + C₂H₆(g)"}, {"series": "exchange with a surface group, as the crystal changes (reaction: H₂O(g) + C₂H₅* → OH* + C₂H₆(g); face: (0001); cover of the other sites: H; other atom's group: H)", "what_changes": "the crystal", "here": "GaN, at a surface Ga atom, with one top atom in four uncovered"}], "method": {"slab": "The slab has 8 atomic layers, and was built at the bulk's r²SCAN+rVV10 lattice constants. Its lowest two layers are held, as is the underside's ending of H on three dangling bonds in four and BF₃ on the fourth. The top's reconstruction and cover were chosen, and weren't tested against others. For this record DFT relaxed all but the 45 held atoms of the slab's 132 (Ga₄₈B₃C₂H₂₂N₄₈F₉), in a periodic cell of 11.01 by 11.01 Å at 120° (1.05 nm²) that is 27.5 Å high.", "dft": "Plane-wave PAW DFT in our DFT code, with a cutoff of 570 eV (around which the plane waves fade out), a 2×2 mesh of k-points shifted from Γ by 0.5 and 0.5 of a step, Gaussian smearing of 0.02 eV and a dipole correction. Each gas is one molecule in a box, at the same cutoff. Structures were converged on r²SCAN+rVV10's own forces, to 0.03 eV/Å unless a doubt says otherwise, by our optimiser, in which a learned potential only chooses the next point. Each energy is then a single point with a search for lower electronic states, magnetic ones included. The values in HSE06-D3(BJ), rev-vdW-DF2, RPBE and ωB97M-V are such single points on r²SCAN+rVV10's structures, and not those methods' own minima or saddles. RPBE has no dispersion term, so can put a state that dispersion binds, as it does a large adsorbed molecule, far too high. The values on a finer k-mesh are single points on the same structures. VASP 6.6.1 repeated r²SCAN+rVV10's single points, with its own PAW datasets and a cutoff of 600 eV.", "search": "Paths were searched with the potential PET-MAD (PET-MAD-S 1.6, learned from r²SCAN without spin), with D3(BJ) added. From 1 choice of reacting atoms it relaxed 116 poses with the bonds half made, tried to climb from 9 of them to saddles, and drove the bonds from 10 other starts, and found 19 paths, repeats included. 3 of the lowest paths were then tried in DFT. The record gives one that runs downhill from the gas if there is one, and otherwise the lowest, preferring those without side reactions. Each saddle has a negative curvature in DFT, and was followed down on both sides. A lower path, or another reaction altogether, may exist. Any barrier between the gas and the path's start wasn't searched for in DFT.", "zero_point_terms": "They are harmonic, from the vibrations of 14 atoms at and around the reacting bonds, with all the others held. Each is for r²SCAN+rVV10's own states, and needn't suit a method whose value is between others.", "warnings": "The optimiser's points go through the program's interface for dynamics, which can warn of a trajectory's energy whenever the search jumps to an unrelated structure. A real change of electronic state at a given structure shows against its single point, and is then listed as a doubt."}, "known_errors": ["This sort of step hasn't been checked against measurements. Where 17 of our saddles' energies from the gas were set against experiments, mostly for small molecules on silicon and metals, r²SCAN+rVV10 was off by 0.38 eV on average (70% of their mean size), and too low in 16. On the same structures the error was 0.30 eV (55%) in rev-vdW-DF2, 0.28 eV (51%) in RPBE.", "In 94 random steps of this kind, a second search with two to four times the tries found a path more than 0.1 eV lower, or one with no barrier, in 6, where barriers averaged 1.0 eV. Six slower ones hadn't ended, and neither search can find a mechanism that wasn't among its routes.", "On our structures, mostly of non-metals, VASP's single points repeated 133 of r²SCAN+rVV10's barriers to 0.008 eV on average (1% of their mean size), and 159 reaction energies to 0.012 eV (1%). A finer k-mesh moved such values by under 0.01 eV on average (under 1%), and by 0.17 eV at most.", "Energies are electronic ones, extrapolated to no smearing, with no zero-point, thermal or entropy terms and no spin–orbit coupling. They hold for this slab and coverage, and the slab's size wasn't varied for this case."], "reacting_bonds": {"site_and_mechanism": "the molecule's H atom bonds to the surface group's C atom, and the rest of the molecule stays on the surface", "bonds_to_form": ["H134–C126"], "bonds_to_break": ["O133–H134", "Ga6–C126"], "pairs_that_the_search_drew_together": ["O133–Ga6"]}, "outcome": "One saddle was found on the path.", "values": [{"quantity": "barrier", "definition": "The energy of the saddle less that of the adsorbed complex. The path itself starts 0.28 eV above the latter, and no barrier between those two was calculated.", "eV": {"r²SCAN+rVV10": 0.94, "HSE06-D3(BJ)": 1.02, "rev-vdW-DF2": 0.89, "RPBE": 0.82, "ωB97M-V": 1.14, "r²SCAN+rVV10 on a finer k-mesh": 0.94, "r²SCAN+rVV10 in VASP": 0.94}, "agreement": "The slab's 4 methods with dispersion span 0.25 eV, or 27% of r²SCAN+rVV10's value.", "zero_point_term_to_add_eV": {"r²SCAN+rVV10": -0.12}}, {"quantity": "saddle's energy from the gas", "definition": "The energy of the saddle less that of the reactants apart. It's negative where the saddle lies below the gas's level.", "eV": {"r²SCAN+rVV10": -0.46, "HSE06-D3(BJ)": -0.32, "rev-vdW-DF2": -0.29, "RPBE": 0.12, "ωB97M-V": -0.25, "r²SCAN+rVV10 on a finer k-mesh": -0.46, "r²SCAN+rVV10 in VASP": -0.46}, "agreement": "The slab's 4 methods with dispersion agree on the sign, and span 0.21 eV, or 46% of r²SCAN+rVV10's value. RPBE, without dispersion, has the opposite sign to r²SCAN+rVV10.", "zero_point_term_to_add_eV": {"r²SCAN+rVV10": -0.01}}, {"quantity": "reverse barrier", "definition": "The energy of the saddle less that of the path's end.", "eV": {"r²SCAN+rVV10": 0.6, "HSE06-D3(BJ)": 0.6, "rev-vdW-DF2": 0.6, "RPBE": 0.79, "ωB97M-V": 0.73, "r²SCAN+rVV10 on a finer k-mesh": 0.6, "r²SCAN+rVV10 in VASP": 0.59}, "agreement": "The slab's 4 methods with dispersion span 0.13 eV, or 22% of r²SCAN+rVV10's value.", "zero_point_term_to_add_eV": {"r²SCAN+rVV10": -0.08}}, {"quantity": "adsorption energy", "definition": "The energy of the adsorbed complex less that of the reactants apart. It's negative where the gas binds, before it reacts. Only places near the reacting sites were searched.", "eV": {"r²SCAN+rVV10": -1.4, "HSE06-D3(BJ)": -1.33, "rev-vdW-DF2": -1.18, "RPBE": -0.7, "ωB97M-V": -1.39, "r²SCAN+rVV10 on a finer k-mesh": -1.4, "r²SCAN+rVV10 in VASP": -1.39}, "agreement": "The slab's 4 methods with dispersion agree on the sign, and span 0.22 eV, or 16% of r²SCAN+rVV10's value. RPBE, without dispersion, has the same sign as r²SCAN+rVV10.", "zero_point_term_to_add_eV": {"r²SCAN+rVV10": 0.11}}, {"quantity": "reaction energy", "definition": "The energy of the products apart less that of the reactants apart. It's negative where the step releases energy. The surface after was relaxed from this path's end, and may not be in its lowest form.", "eV": {"r²SCAN+rVV10": -0.55, "HSE06-D3(BJ)": -0.4, "rev-vdW-DF2": -0.51, "RPBE": -0.87, "ωB97M-V": -0.44, "r²SCAN+rVV10 on a finer k-mesh": -0.55, "r²SCAN+rVV10 in VASP": -0.52}, "agreement": "The slab's 4 methods with dispersion agree on the sign, and span 0.15 eV, or 27% of r²SCAN+rVV10's value. RPBE, without dispersion, has the same sign as r²SCAN+rVV10.", "zero_point_term_to_add_eV": {"r²SCAN+rVV10": 0.04}}, {"quantity": "reaction energy to the lowest product found", "definition": "The same equation's energy, to the lowest product of a separate search over sites and conformers, which a learned potential proposed and DFT relaxed. No path to that product was calculated. This case's series take this value. In it Ga6 is bonded to N20, N17, N16 and O133; O133 is bonded to H135, Ga6 and Ga10.", "eV": {"r²SCAN+rVV10": -0.65, "HSE06-D3(BJ)": -0.48, "rev-vdW-DF2": -0.6, "RPBE": -0.9, "ωB97M-V": -0.55, "r²SCAN+rVV10 on a finer k-mesh": -0.65, "r²SCAN+rVV10 in VASP": -0.63}, "agreement": "The slab's 4 methods with dispersion agree on the sign, and span 0.17 eV, or 26% of r²SCAN+rVV10's value. RPBE, without dispersion, has the same sign as r²SCAN+rVV10."}, {"quantity": "reaction energy before anything leaves", "definition": "The energy of the path's end less that of the reactants apart.", "eV": {"r²SCAN+rVV10": -1.06, "HSE06-D3(BJ)": -0.92, "rev-vdW-DF2": -0.9, "RPBE": -0.67, "ωB97M-V": -0.97, "r²SCAN+rVV10 on a finer k-mesh": -1.06, "r²SCAN+rVV10 in VASP": -1.04}, "agreement": "The slab's 4 methods with dispersion agree on the sign, and span 0.16 eV, or 15% of r²SCAN+rVV10's value. RPBE, without dispersion, has the same sign as r²SCAN+rVV10.", "zero_point_term_to_add_eV": {"r²SCAN+rVV10": 0.07}}, {"quantity": "desorption energy of what leaves", "definition": "The energy of the products apart less that of the path's end. It includes the surface's relaxation afterwards, and no barrier to it was searched for.", "eV": {"r²SCAN+rVV10": 0.51, "HSE06-D3(BJ)": 0.52, "rev-vdW-DF2": 0.39, "RPBE": -0.21, "ωB97M-V": 0.54, "r²SCAN+rVV10 on a finer k-mesh": 0.51, "r²SCAN+rVV10 in VASP": 0.52}, "agreement": "The slab's 4 methods with dispersion agree on the sign, and span 0.15 eV, or 29% of r²SCAN+rVV10's value. RPBE, without dispersion, has the opposite sign to r²SCAN+rVV10.", "zero_point_term_to_add_eV": {"r²SCAN+rVV10": -0.03}}], "rate_constants": {"about": "log₁₀ of rates in s⁻¹ over one saddle at one site, by harmonic transition-state theory. Each takes its method's energies, and r²SCAN+rVV10's quantum vibrations of the atoms that the zero-point terms cover, with those under 50 cm⁻¹ raised to that. The spread is that of the methods with dispersion. It isn't the whole error, since tunnelling, other paths, anharmonic motion and the other atoms' entropy are left out. None is given where a barrier is too low for the theory, or from a molecule that the method binds by under 3kT. They haven't been checked against measurements, and aren't rates of growth or etching.", "tables": [{"of": "From the gas over the saddle. It's for a free site and an ideal gas at 1 Torr, and holds while adsorbed molecules mostly desorb again. None is given where they would mostly fill the site.", "rates": [{"celsius": 700, "log10_per_second": {"r²SCAN+rVV10": 4.7, "HSE06-D3(BJ)": 4.0, "rev-vdW-DF2": 3.8, "RPBE": 1.7, "ωB97M-V": 3.6}, "spread_in_decades": 1.1}, {"celsius": 900, "log10_per_second": {"r²SCAN+rVV10": 4.4, "HSE06-D3(BJ)": 3.8, "rev-vdW-DF2": 3.7, "RPBE": 1.9, "ωB97M-V": 3.5}, "spread_in_decades": 0.9}, {"celsius": 1100, "log10_per_second": {"r²SCAN+rVV10": 4.2, "HSE06-D3(BJ)": 3.6, "rev-vdW-DF2": 3.5, "RPBE": 2.0, "ωB97M-V": 3.4}, "spread_in_decades": 0.8}]}, {"of": "From the adsorbed complex over the saddle. The molecule can desorb instead, so this doesn't rank gases by how readily they react.", "rates": [{"celsius": 700, "log10_per_second": {"r²SCAN+rVV10": 8.2, "HSE06-D3(BJ)": 7.8, "rev-vdW-DF2": 8.5, "RPBE": 8.8, "ωB97M-V": 7.2}, "spread_in_decades": 1.3}, {"celsius": 900, "log10_per_second": {"r²SCAN+rVV10": 9.0, "HSE06-D3(BJ)": 8.6, "rev-vdW-DF2": 9.2, "RPBE": 9.5, "ωB97M-V": 8.1}, "spread_in_decades": 1.1}, {"celsius": 1100, "log10_per_second": {"r²SCAN+rVV10": 9.5, "HSE06-D3(BJ)": 9.2, "rev-vdW-DF2": 9.7, "RPBE": 9.9, "ωB97M-V": 8.8}, "spread_in_decades": 0.9}]}, {"of": "Backwards from the path's end over the saddle. The molecule can desorb instead, so this doesn't rank gases by how readily they react.", "rates": [{"celsius": 700, "log10_per_second": {"r²SCAN+rVV10": 8.4, "HSE06-D3(BJ)": 8.3, "rev-vdW-DF2": 8.3, "RPBE": null, "ωB97M-V": 7.7}, "spread_in_decades": 0.7}, {"celsius": 900, "log10_per_second": {"r²SCAN+rVV10": 8.8, "HSE06-D3(BJ)": 8.8, "rev-vdW-DF2": 8.8, "RPBE": null, "ωB97M-V": 8.3}, "spread_in_decades": 0.5}, {"celsius": 1100, "log10_per_second": {"r²SCAN+rVV10": 9.1, "HSE06-D3(BJ)": 9.1, "rev-vdW-DF2": 9.1, "RPBE": null, "ωB97M-V": 8.7}, "spread_in_decades": 0.4}]}]}, "states": {"about": "All of these are r²SCAN+rVV10's, unless a key names another method. An atom's number is its place in the cell, and a bonded neighbour is any atom within about 1.3 times the sum of the covalent radii, which at a saddle can be a mere contact. Energies count from the surface before the step, with any arriving gas far away. An imaginary wavenumber is from DFT's curvature along a direction that the optimiser's model gave, so its size is a lower limit. Stiff vibrations are the harmonic ones above 1300 cm⁻¹, of the atoms around the reacting bonds alone. A slab's gap and edges are those of the whole thin slab at its k-points, surface states and underside included, so they aren't the material's own. Those points omit Γ, so they can overstate even the slab's gap, and serve only to compare states. Where a molecule has no bound empty level, its LUMO is a state of its box. The dipole is the whole cell's, and is positive where its positive end is on top.", "in_order": [{"state": "the surface before the step", "is": "a minimum", "lengths_Å": {"Ga6–C126": 1.98}, "bonded_neighbours_Å": {"Ga6": "N17 1.98, N16 1.99, N20 2.00, C126 1.98", "C126": "H131 1.09, H132 1.09, C127 1.53, Ga6 1.98"}, "bader_charges_e": {"Ga6": 1.53, "C126": -0.36}, "gap_eV": {"r²SCAN+rVV10": 3.23, "HSE06-D3(BJ)": 4.11}, "band_edges_from_the_vacuum_eV": {"r²SCAN+rVV10": {"highest_filled": -6.77, "lowest_empty": -3.55}, "HSE06-D3(BJ)": {"highest_filled": -7.3, "lowest_empty": -3.19}}, "dipole_e_Å": 0.84}, {"state": "the arriving gas", "is": "a molecule of H₂O", "lengths_Å": {"O133–H134": 0.96}, "stiff_vibrations_per_cm": [1642, 3812, 3915], "bonded_neighbours_Å": {"O133": "H134 0.96, H135 0.96", "H134": "O133 0.96"}, "bader_charges_e": {"O133": -1.14, "H134": 0.57}, "homo_lumo_gap_eV": {"r²SCAN+rVV10": 7.22, "HSE06-D3(BJ)": 7.97}}, {"state": "the adsorbed complex", "is": "a minimum off the path, the lowest that was found with the gas whole, which may lie at another site", "energy_eV": -1.4, "lengths_Å": {"O133–H134": 0.97, "O133–Ga10": 2.05, "H135–Ga10": 2.53}, "bonded_neighbours_Å": {"Ga10": "N20 1.90, N22 1.91, N24 1.91, O133 2.05", "O133": "H134 0.97, H135 0.98, Ga10 2.05", "H134": "O133 0.97", "H135": "O133 0.98"}, "bader_charges_e": {"Ga10": 1.7, "O133": -1.21, "H134": 0.63, "H135": 0.63, "sum over the atoms from the gas": 0.05}, "gap_eV": {"r²SCAN+rVV10": 3.31, "HSE06-D3(BJ)": 4.19}, "dipole_e_Å": 1.11, "other_bonds_since_the_reactants": "Ga10–O133 formed"}, {"state": "the path's start", "is": "a minimum", "energy_eV": -1.12, "lengths_Å": {"H134–C126": 2.55, "O133–H134": 0.97, "Ga6–C126": 2.0, "O133–Ga6": 3.64}, "other_bonds_since_the_reactants": "Ga10–O133 formed"}, {"state": "the saddle", "is": "a saddle", "energy_eV": -0.46, "lengths_Å": {"H134–C126": 1.38, "O133–H134": 1.29, "Ga6–C126": 2.19, "O133–Ga6": 3.1}, "angles_deg": {"O133–H134–C126": 162, "Ga6–C126–H134": 70}, "imaginary_wavenumber_per_cm": 1156, "bonded_neighbours_Å": {"Ga6": "N20 1.93, N17 1.93, N16 1.96, C126 2.19", "C126": "H131 1.09, H132 1.10, H134 1.38, C127 1.54, Ga6 2.19", "O133": "H135 0.97, Ga10 1.90", "H134": "C126 1.38"}, "bader_charges_e": {"Ga6": 1.62, "C126": -0.46, "O133": -1.21, "H134": 0.45}, "gap_eV": {"r²SCAN+rVV10": 3.28, "HSE06-D3(BJ)": 4.18}, "dipole_e_Å": 1.01, "other_bonds_since_the_reactants": "Ga10–O133 formed"}, {"state": "the path's end", "is": "a minimum", "energy_eV": -1.06, "lengths_Å": {"H134–C126": 1.11, "O133–H134": 2.37, "Ga6–C126": 2.71, "O133–Ga6": 3.53}, "bonded_neighbours_Å": {"Ga6": "N20 1.88, N17 1.89, N16 1.91", "C126": "H131 1.09, H132 1.09, H134 1.11, C127 1.52", "O133": "H135 0.96, Ga10 1.81", "H134": "C126 1.11"}, "bader_charges_e": {"Ga6": 1.63, "C126": 0.0, "O133": -1.24, "H134": -0.06}, "gap_eV": {"r²SCAN+rVV10": 3.24, "HSE06-D3(BJ)": 4.15}, "dipole_e_Å": 0.89, "other_bonds_since_the_reactants": "Ga10–O133 formed"}, {"state": "the surface after the step", "is": "a minimum", "lengths_Å": {"O133–Ga6": 3.4}, "stiff_vibrations_per_cm": [3841], "bonded_neighbours_Å": {"Ga6": "N20 1.86, N17 1.87, N16 1.90", "O133": "H135 0.96, Ga10 1.80"}, "bader_charges_e": {"Ga6": 1.61, "O133": -1.24}, "gap_eV": {"r²SCAN+rVV10": 3.19, "HSE06-D3(BJ)": 4.09}, "band_edges_from_the_vacuum_eV": {"r²SCAN+rVV10": {"highest_filled": -7.11, "lowest_empty": -3.93}, "HSE06-D3(BJ)": {"highest_filled": -7.66, "lowest_empty": -3.57}}, "dipole_e_Å": 0.63, "other_bonds_since_the_reactants": "Ga10–O133 formed"}, {"state": "the leaving gas", "is": "a molecule of C₂H₆", "lengths_Å": {"H134–C126": 1.09}, "bonded_neighbours_Å": {"C126": "H131 1.09, H132 1.09, H134 1.09, C127 1.52", "H134": "C126 1.09"}, "bader_charges_e": {"C126": 0.06, "H134": -0.02}, "homo_lumo_gap_eV": {"r²SCAN+rVV10": 8.38, "HSE06-D3(BJ)": 8.78}}]}, "structures": {"about": "Positions in Å of the reacting groups and the atoms that hold them, with the vacuum along +z. The slab is periodic in its plane, so two bonded atoms may be printed a cell apart. The minima and saddles are r²SCAN+rVV10's.", "the path's start": "Ga6 3.66 3.18 16.56; Ga10 3.66 6.36 16.23; N16 4.60 1.61 15.77; N17 1.84 3.18 15.78; N20 4.59 4.75 15.80; C126 3.48 2.98 18.54; C127 4.50 3.46 19.57; H128 4.16 3.23 20.59; H129 5.47 2.98 19.43; H130 4.71 4.53 19.55; H131 2.49 3.37 18.78; H132 3.37 1.89 18.66; O133 3.44 6.40 18.26; H134 3.46 5.53 18.68; H135 2.58 6.81 18.47", "the saddle": "Ga6 3.67 3.23 16.41; Ga10 3.66 6.33 16.31; N16 4.59 1.62 15.79; N17 1.83 3.19 15.79; N20 4.62 4.76 15.73; C126 3.51 3.21 18.59; C127 4.49 3.37 19.77; H128 4.26 2.65 20.56; H129 5.52 3.20 19.45; H130 4.44 4.37 20.19; H131 2.47 3.30 18.92; H132 3.58 2.15 18.29; O133 3.62 5.80 18.14; H134 3.60 4.52 18.15; H135 2.87 6.14 18.65", "the path's end": "Ga6 3.67 3.20 16.17; Ga10 3.66 6.37 16.42; N16 4.60 1.59 15.77; N17 1.82 3.18 15.78; N20 4.61 4.77 15.75; C126 3.62 2.96 18.87; C127 4.41 3.26 20.14; H128 4.07 2.61 20.95; H129 5.47 3.11 19.99; H130 4.25 4.30 20.44; H131 2.55 3.09 19.00; H132 3.82 1.94 18.52; O133 3.74 6.09 18.21; H134 3.96 3.73 18.14; H135 3.32 6.78 18.73"}, "run_times": ["relaxations with the learned potential PET-MAD and D3(BJ) (132 atoms): 31 s on 8 vCPUs (AMD EPYC).", "search for the step's paths with the learned potential PET-MAD and D3(BJ), 2 runs (135 atoms): 952 to 2,665 s each on 16 vCPUs (AMD EPYC, Intel Xeon).", "r²SCAN+rVV10 relaxation in our DFT code, with the learned potential PET-MAD choosing the steps, 11 runs (127 to 135 atoms): 72 to 498 s each on 16 vCPUs (AMD EPYC, Intel Xeon).", "r²SCAN+rVV10 single point in our DFT code, with a search for lower electronic states, 14 runs (127 to 135 atoms): 137 to 325 s each on 16 vCPUs (AMD EPYC, AMD EPYC 9755, Intel Xeon).", "r²SCAN+rVV10 relaxation of a molecule in our DFT code, with the learned potential PET-MAD choosing the steps, 2 runs (3 to 8 atoms): 20 to 53 s each on 8 vCPUs (AMD EPYC, Intel Xeon).", "r²SCAN+rVV10 single point of a molecule in our DFT code, with a search for lower electronic states, 4 runs (3 to 8 atoms): 17 to 34 s each on 8 vCPUs (AMD EPYC).", "r²SCAN+rVV10 search for saddles and their ends in our DFT code, with the learned potential PET-MAD choosing the steps (135 atoms): 899 s on 16 vCPUs (AMD EPYC).", "search for the lowest product with the learned potential PET-MAD and D3(BJ), 2 runs (135 atoms): 249 to 344 s each on 16 vCPUs (AMD EPYC).", "rev-vdW-DF2 single point in our DFT code, with a search for lower electronic states, 2 runs (127 to 132 atoms): 126 to 291 s each on 16 vCPUs (AMD EPYC, AMD EPYC 9755).", "RPBE single point in our DFT code, with a search for lower electronic states, 2 runs (127 to 132 atoms): 94 to 308 s each on 16 vCPUs (AMD EPYC, Intel Xeon).", "HSE06-D3(BJ) single point in our DFT code, with a search for lower electronic states (127 atoms): 34 s on one H100.", "ωB97M-V single point in our DFT code, with a search for lower electronic states (127 atoms): 82 s on one H100.", "r²SCAN+rVV10 single point in our DFT code, with a search for lower electronic states, 2 runs (127 to 132 atoms): 447 to 468 s each on 32 vCPUs (AMD EPYC 9755, Intel Xeon).", "rev-vdW-DF2 single point of a molecule in our DFT code, with a search for lower electronic states, 2 runs (3 to 8 atoms): 15 to 19 s each on 8 vCPUs (AMD EPYC).", "RPBE single point of a molecule in our DFT code, with a search for lower electronic states, 2 runs (3 to 8 atoms): 12 to 13 s each on 8 vCPUs (AMD EPYC).", "HSE06-D3(BJ) single point of a molecule in our DFT code, with a search for lower electronic states, 2 runs (3 to 8 atoms): 16 to 17 s each on 8 vCPUs (AMD EPYC).", "ωB97M-V single point of a molecule in our DFT code, with a search for lower electronic states, 2 runs (3 to 8 atoms): 46 to 63 s each on 8 vCPUs (AMD EPYC, Intel Xeon).", "HSE06-D3(BJ) single point in our DFT code, with a search for lower electronic states (132 atoms): 2,538 s on 16 vCPUs (Intel Xeon).", "a run of our DFT code that needed more memory (132 atoms): 1,589 s on 16 vCPUs (AMD EPYC).", "ωB97M-V single point in our DFT code, with a search for lower electronic states (132 atoms): 3,373 s on 32 vCPUs (AMD EPYC 9755).", "rev-vdW-DF2 single points on 4 structures in our DFT code, with a search for lower electronic states (135 atoms): 757 s on 16 vCPUs (AMD EPYC 9755).", "RPBE single points on 4 structures in our DFT code, with a search for lower electronic states (135 atoms): 888 s on 16 vCPUs (AMD EPYC 9755).", "HSE06-D3(BJ) single points on 4 structures in our DFT code, with a search for lower electronic states (135 atoms): 105 s on one H100.", "ωB97M-V single points on 4 structures in our DFT code, with a search for lower electronic states (135 atoms): 297 s on one H100.", "r²SCAN+rVV10 single points on 4 structures in our DFT code, with a search for lower electronic states (135 atoms): 1,696 s on 32 vCPUs (AMD EPYC 9755).", "r²SCAN+rVV10 force constants by finite differences in our DFT code, 5 runs (127 to 135 atoms): 1,060 to 4,758 s each on 16 vCPUs (Intel Xeon, Intel Xeon 6975P-C).", "r²SCAN+rVV10 force constants by finite differences in our DFT code, 2 runs (3 to 8 atoms): 47 to 132 s each on 8 vCPUs (AMD EPYC)."]}